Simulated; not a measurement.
{"molecule": "HfO2", "what": "The cross section and rate for the ionisation of hafnium dioxide by electrons, with its polarisability, in the gas", "formula": "HfO2", "about": "Each species is calculated as one molecule in vacuum, in its lowest form found. Molecules are chosen to fill series, and some have never been made.", "series": ["The ions of MO2, in the gas"], "method": {"structure": "The lowest form found of the neutral, a singlet, from starts that the learned potential OrbMol-v2 proposed. It was relaxed in ωB97X-D3(BJ), in PySCF.", "cross_section": "The binary-encounter-Bethe (BEB) model of Kim and Rudd (Phys. Rev. A 50, 3954), a formula with no fitted constant, on the binding and kinetic energies of Hartree–Fock orbitals from PySCF 2.15.1. Those are in def2-TZVP. The level with the largest share (99%) of the orbital that ωB97X-D3(BJ)'s ion lacks is moved to ωB97M-V's vertical ionisation energy, as is any that lies above that, and the others keep Hartree–Fock's energies, which are often too deep. The rates depend strongly on those levels, so they're rougher than the peak. It's the total over all the ions that a collision gives, but leaves out excitation followed by autoionisation. Orbitals of like energies are listed together. Atoms beyond Ne have that basis uncontracted, and SBKJC core potentials, after Huo and Kim (Chem. Phys. Lett. 319, 576). Ionisation from those cores is left out.", "on_G₀W₀'s_levels": "The same sum, on ωB97X-D3(BJ)'s orbitals in that basis, with their binding energies from PySCF's G₀W₀ (density-fitted, by analytic continuation), and with no level moved. Each estimates a band of the photoelectron spectrum, without spin–orbit coupling, though beyond about 20 eV a real band often breaks up into satellites. Levels that DFT puts deeper than 40 eV only keep DFT's energies, and are marked so. A level's make-up is Löwdin's, in the free atoms' orbitals.", "dipole_and_polarisability": "ωB97M-V without its VV10 term, in PySCF, with all electrons in x2c-TZVPPall and diffuse functions. The polarisability is the electronic part alone, from the dipole in small static fields."}, "checks_against_measurements": ["On 1 measured peak cross section of a transition metal's compound, BEB on Hartree–Fock's levels is off by 0.30 Å² (2.0%), but that is too few to judge. BEB on G₀W₀'s levels is off by 9.7%.", "The rates, and the cross sections away from the peak, aren't checked.", "On 23 measured first photoelectron bands of transition metals' compounds (mostly closed shells), G₀W₀ is off by a mean of 0.25 eV (2.6%) and at most 0.7 eV, which passes the limit of 5% that was set beforehand. Their deeper levels aren't checked.", "On 16 measured polarisabilities (of hydrides, halides, three metallocenes and OsO4), ωB97M-V is off by a mean of 0.31 Å³ (3.6%), which passes the limit of 6% that was set beforehand, as do its trends. It had no case like this one, so this counts as unchecked."], "vertical_ionisation_energy_eV": {"ωB97M-V": 9.19, "PBE0-D3(BJ)": 9.01, "r²SCAN-D4": 8.93, "B2GP-PLYP-D3(BJ)": 9.4, "CCSD(T)": 9.16}, "Hartree–Fock_orbitals_[binding_eV,kinetic_eV,electrons]": [[10.4, 59.5, 2, "moved to the ionisation energy"], [11.1, 50.2, 2], [11.2, 57.5, 2], [11.6, 48.9, 2], [12.3, 59.4, 2], [12.9, 53.5, 2], [30.2, 80.9, 2], [30.8, 79.1, 2], [45.4, 43.1, 6], [81.4, 32.8, 2], [557.1, 794.6, 4]], "BEB_cross_section_Å²": {"10 eV": 0.0847, "12 eV": 0.46, "15 eV": 1.7, "20 eV": 3.51, "30 eV": 5.68, "50 eV": 7.5, "70 eV": 8.05, "100 eV": 8.01, "200 eV": 6.64, "500 eV": 4.05, "1000 eV": 2.5}, "its_peak": {"eV": 81, "Å²": 8.1}, "BEB_rate_coefficient_for_Maxwellian_electrons_m³_per_s": {"kT = 2 eV": {"value": 2.7e-16, "with_the_methods'_highest_and_lowest_ionisation_energies": [2.6e-16, 3e-16]}, "kT = 3 eV": {"value": 2.1e-15, "with_the_methods'_highest_and_lowest_ionisation_energies": [2e-15, 2.2e-15]}, "kT = 5 eV": {"value": 1.3e-14, "with_the_methods'_highest_and_lowest_ionisation_energies": [1.2e-14, 1.3e-14]}, "kT = 10 eV": {"value": 6e-14, "with_the_methods'_highest_and_lowest_ionisation_energies": [5.9e-14, 6.1e-14]}}, "on_G₀W₀'s_levels": {"G₀W₀_levels_[binding_eV,kinetic_eV,electrons,make-up]": [[9.1, 62.8, 2, "97% O 2p"], [10.1, 59.7, 2, "81% O 2p"], [10.2, 52.2, 2, "81% O 2p"], [10.7, 50.5, 2, "71% O 2p, 27% Hf 5d"], [10.8, 58.9, 2, "74% O 2p"], [11.3, 52.1, 2, "74% O 2p, 21% Hf 5d"], [25.3, 82.9, 2, "82% O 2s"], [25.8, 80.6, 2, "81% O 2s"], [41.0, 42.9, 6, "95% Hf 5p", "DFT's"], [72.8, 33.3, 2, "98% Hf 5s", "DFT's"], [520.8, 793.9, 4, "100% O 1s", "DFT's"]], "BEB_cross_section_Å²": {"10 eV": 0.0922, "12 eV": 0.891, "15 eV": 2.41, "20 eV": 4.41, "30 eV": 6.78, "50 eV": 8.75, "70 eV": 9.28, "100 eV": 9.16, "200 eV": 7.52, "500 eV": 4.55, "1000 eV": 2.79}, "its_peak": {"eV": 78, "Å²": 9.31}, "BEB_rate_coefficient_for_Maxwellian_electrons_m³_per_s": {"kT = 2 eV": 4.2e-16, "kT = 3 eV": 3e-15, "kT = 5 eV": 1.7e-14, "kT = 10 eV": 7.4e-14}, "agreement": "Its first level, at 9.11 eV, is 1% below ωB97M-V's vertical ionisation energy without its spin–orbit shift. Its peak is 15% above that on Hartree–Fock's levels, and its rate at kT = 3 eV is 42% above theirs."}, "in_ωB97M-V": {"dipole_moment_D": 8.39, "mean_polarisability_Å³": 6.36}, "atoms_in_ωB97X-D3(BJ)_Å": "Hf 0.000 0.000 0.000; O -0.178 -1.752 0.236; O 1.443 0.577 0.861", "run_times": ["ωB97X-D3(BJ) relaxations of a neutral species, with its vibrations, and its single points in four functionals and with spin–orbit coupling, and its ions at that structure, its Hartree–Fock orbitals and its dipole in small fields, in PySCF (3 atoms): 314 s on 4 vCPUs (AMD EPYC).", "ωB97X-D3(BJ) single points of a neutral and its cation, with the neutral's Hartree–Fock orbitals and G0W0 levels, in PySCF (3 atoms): 9 s on 4 vCPUs (AMD EPYC)."]}